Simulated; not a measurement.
{"formula": "PbWO4", "space_group": "I4_1/a", "property": "the band gap in LAK, TASK, mTASK or HLE17, semilocal stand-ins for a hybrid", "method": {"name": "a meta-GGA made for gaps, starting from the crystal as relaxed in r²SCAN", "program": "VASP 6.6.1", "settings": {"functional": "HLE17"}, "run_in": "HLE17", "in_general": "Each meta-GGA is self-consistent on the ground state's structure and magnetic order, without spin–orbit coupling. In our tests against measured gaps, mean errors for s–p semiconductors and wide-gap insulators were: TASK +0.1 and −0.5 eV, mTASK +0.4 and +0.5, LAK −0.2 and −2.4, HLE17 −0.3 and −1.7, and r²SCAN −0.6 and −2.5. All were low for oxides with empty d shells, and TASK averaged −0.7 in oxides and fluorides. VASP gives the levels, and our own scripts find the band edges. Any check in GPAW calls Libxc through a wrapper of our own for LAK and HLE17, and makes some of its PAW files afresh.", "caveats": ["HLE17's authors scaled its exchange and correlation empirically, partly to match semiconductors' measured band gaps, and this crystal may have been among those used."]}, "structure": {"origin_choice": 2, "cell": {"a": 5.482, "c": 12.029}, "sites": [["Pb", "4a", 0, 0.25, 0.125], ["W", "4b", 0, 0.25, 0.625], ["O", "16f", 0.1412, 0.0182, 0.7073]], "relaxed_in": "r²SCAN", "starting_structure": "a measured one from the Crystallography Open Database"}, "values": {"band_gap_in_HLE17_in_eV": 3.59, "excess_of_the_least_direct_gap_over_the_band_gap_in_HLE17_in_eV": 0.1}, "notes_on_the_results": {"notes": ["Band gap in HLE17, by VASP, on the structure that r²SCAN gave: 3.59 eV, indirect, from a point near k = (0.33, 0.39, 0) to a point near k = (0.47, 0.03, 0.08). The least direct gap is 3.69 eV, at a point near k = (0.46, 0.02, 0). Here k is in the reciprocal axes of the conventional cell.", "Band gap in r²SCAN itself, by our DFT code in the ground state: 3.67 eV, indirect, from a point near k = (0.34, 0.4, 0) to a point near k = (0.48, 0.02, 0)."]}, "run_times": {"this_calculation": ["VASP, HLE17 ground state and band-edge search (12 atoms, 75 k-points): 4.8 min on 16 vCPUs (AMD EPYC)."]}}